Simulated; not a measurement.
{"formula": "TlPaI6", "space_group": "C2/m", "property": "relaxed structure and formation energy", "method": {"name": "r²SCAN+rVV10", "program": "dft", "known_error": "On compounds of Pa to Cm in our tests, with or without rVV10, it missed over 50 measured formation enthalpies by 0.07 to 0.08 eV per atom and 147 volumes by 2.2% on average. Its competing phases and elements may have used any of our builds. Put on one zero, their energies agreed within 0.13 meV per atom in nine of ten, but about one magnetic run in fifty ended in another state."}, "notes": ["The values with spin–orbit coupling rest on a further run, with no atom moved. All the others leave it out. With Pa to Cm we haven't tested the coupling's effect on the formation energy against measurement, and it can differ much between functionals and between programs.", "The hull is built from a list of measured and predicted phases of these elements, in the same method. Most of those were relaxed by a learned potential and then loosely by DFT, which in a few left the potential's cell as it was.", "In our tests the cohesive energies of Th to Cm missed by up to 1 eV per atom.", "Without spin–orbit coupling, which lowers free atoms of Tl, Pb, Bi and Po, the cohesive energy is too high.", "A label such as I1 counts that element's sites, in the structure's order.", "Our list of phases has no other structure of this formula, so none was compared.", "Few compounds of Pa have been made, so a missing competing phase is likelier than usual.", "Protactinium has no stable isotope, so this crystal is radioactive.", "Where empty 5f levels set the gap, that in r²SCAN+rVV10 can be far narrower than a hybrid functional's, and we haven't tested it against measurement.", "With spin–orbit coupling a gap in r²SCAN+rVV10 is usually too narrow, so it needn't be nearer the real one than the gap without."], "values": {"formation_energy_eV_per_atom": -0.958, "energy_above_hull_meV_per_atom": 0, "cohesive_energy_eV_per_atom": 3.2, "band_gap_eV": 1.51, "gap_is_direct": true, "least_direct_gap_eV": 1.51, "density_g_per_cm3": 5.41, "volume_Å3_per_atom": 45.88, "magnetic_order": "none", "formation_energy_with_spin_orbit_eV_per_atom": -0.945, "band_gap_with_spin_orbit_eV": 1.32, "least_direct_gap_with_spin_orbit_eV": 1.36, "dimensions_of_bonding": 2, "is_polar": false, "nearest_neighbours_Å": {"Pa–I": 2.93, "Tl–I": 3.41}, "neighbours": {"Tl": "6 I (2 at 3.41 and 4 at 3.43 Å) [TlI₆ octahedron, angles 76 to 104°]", "Pa": "6 I (2 at 2.93 and 4 at 2.95 Å) [PaI₆ octahedron]", "I1": "1 Pa at 2.93 Å and 1 Tl at 3.41 Å", "I2": "1 Pa at 2.95 Å and 1 Tl at 3.43 Å"}, "lowest_mixture_of_other_formulas": [{"formula": "PaI5", "space_group": "P-1", "share_of_atoms": 0.75, "formation_energy_eV_per_atom": -1.032, "structure_is_by_analogy": true}, {"formula": "TlI", "space_group": "Cmcm", "share_of_atoms": 0.25, "formation_energy_eV_per_atom": -0.724, "structure_is_from": "the Materials Project"}], "energy_above_that_mixture_meV_per_atom": -2}, "structure": {"cell": {"a": 8.142, "b": 12.354, "c": 7.605, "beta": 106.33}, "sites": [["Tl", "2a", 0, 0, 0], ["Pa", "2d", 0, 0.5, 0.5], ["I", "4i", 0.2391, 0, 0.6973], ["I", "8j", 0.1906, 0.3299, 0.7459]], "relaxed_in": "r²SCAN+rVV10", "before_relaxation": {"source": "a calculated one from the Alexandria database", "space_group": "C2/m", "cell": {"a": 8.249, "b": 13.571, "c": 7.999, "beta": 106.57}, "sites": [["Tl", "2a", 0, 0, 0], ["Pa", "2d", 0, 0.5, 0.5], ["I", "4i", 0.2614, 0, 0.7122], ["I", "8j", 0.2031, 0.3451, 0.7258]]}}, "notes_on_the_results": {"notes": ["DFT reaches this structure both by itself and after a learned potential has taken the relaxation's first steps. No distortion of lower symmetry was looked for, except any that an order of spins or orbitals brings, so the crystal may be unstable against one.", "Through its 6 I, Tl shares edges with 2 Pa, and corners with 2 Pa. Through its 6 I, Pa shares edges with 2 Tl, and corners with 2 Tl.", "The strongest bonds, judged by their lengths, form layers, and the shortest contact between those is I–I at 4.12 Å.", "The formation energy is relative to hcp Tl, tetragonal Pa and solid I₂.", "No moments survive from a start with parallel spins.", "The band gap is direct, at a point near k = (0, 0.33, 0.5). The conduction bands are as low at the zone-boundary point k = (0.5, 0.5, −0.5), to within 0.01 eV. Here k is in the reciprocal axes of the conventional cell."]}, "run_times": {"relaxation_and_ground_state": ["The learned potential PET-MAD, first guess at the structure, which DFT may not use (8 atoms): 11 s on 4 vCPUs (AMD EPYC).", "r²SCAN+rVV10 single point, 3 runs (8 atoms, 3×3×3 k-mesh): from 10 s to 20 s (spin-polarised) on 4 vCPUs (Intel Xeon), summing to 50 s.", "r²SCAN+rVV10 relaxation, 3 runs (8 atoms): from 17 s (18 k-points, 5 steps) to 24 s (3×3×3 k-mesh, 7 steps) on 4 vCPUs (Intel Xeon), summing to 60 s.", "r²SCAN+rVV10 relaxation (8 atoms, 5×5×5 k-mesh, 2 steps): 10 s on 16 vCPUs (AMD EPYC).", "r²SCAN+rVV10 single point with band energies (8 atoms, 3×3×3 k-mesh, bands at 78 k-points): 10 s on 16 vCPUs (AMD EPYC).", "r²SCAN+rVV10 single point with band energies (8 atoms, 3×3×3 k-mesh, bands at 40 k-points): 20 s on 4 vCPUs (Intel Xeon).", "r²SCAN+rVV10+SOC single point with band energies, 2 runs (8 atoms, 3×3×3 k-mesh): 11 s (with a search for the band edges over many further k-points) and 12 s (bands at 11 k-points) on 16 vCPUs.", "Together these used 21 vCPU-minutes."]}}